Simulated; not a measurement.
{"formula": "MnGeO", "space_group": "Cm", "property": "electric field gradients and quadrupole couplings", "method": {"name": "r²SCAN", "program": "dft", "known_error": "In our tests on 74 crystals, none a known magnet or with a U, 83 quadrupole couplings lay typically 10% from the measured ones, but small ones can be far off, and in four salts with nearly degenerate d orbitals Fe's Mössbauer splittings were mostly 1.6 to 3 times too large."}, "notes": ["The gradients are for atoms at rest. Vzz is the tensor's principal value of largest size. A coupling is the size of eQVzz/h, for the isotope's tabulated quadrupole moment Q (Stone, IAEA, INDC(NDS)-0833, 2021). A site's number counts its element's sites in the structure's order.", "The gradients are those of the magnetic state, whose order, uneven filling of the orbitals or slight distortion can give a site a gradient or an asymmetry that the structure's symmetry forbids. Where it makes a site's atoms differ, the largest is given. An NQR line leaves out the hyperfine field of that order, which would split it.", "The remaining notes are on the crystal's structure and ground state.", "Without a U, r²SCAN can turn an insulating oxide or halide with moments into a metal.", "r²SCAN can give a metal moments that are too large, or that the real one lacks, and can choose the wrong order.", "r²SCAN's large moments on Mn made several metals' volumes over 5% too large in our tests."], "caution": "Some of these results are doubtful; see the notes after them.", "structure": {"cell": {"a": 13.21, "b": 2.889, "c": 5.336, "beta": 114.36}, "sites": [["Mn", "2a", 0, 0, 0], ["Mn", "2a", 0.3542, 0, 0.3685], ["Ge", "2a", 0.6441, 0, 0.4902], ["Ge", "2a", 0.6831, 0, 0.0133], ["O", "2a", 0.4874, 0, 0.2545], ["O", "2a", 0.8968, 0, 0.6237]], "relaxed_in": "r²SCAN", "starting_structure": "a calculated one from the Alexandria database"}, "values": {"sites": {"Mn1": {"Vzz_1e21_V_per_m2": -6.89, "asymmetry": 0.55, "Vzz_axis": "at 19° to its shortest bond (to O)", "isotope": "55Mn", "quadrupole_coupling_size_MHz": 55.0, "highest_NQR_line_MHz": 15.7}, "Mn2": {"Vzz_1e21_V_per_m2": -2.93, "asymmetry": 0.9, "Vzz_axis": "at 26° to its shortest bond (to O)", "isotope": "55Mn", "quadrupole_coupling_size_MHz": 23.4, "highest_NQR_line_MHz": 6.28}, "Ge1": {"Vzz_1e21_V_per_m2": 7.63, "asymmetry": 0.19, "isotope": "73Ge", "quadrupole_coupling_size_MHz": 36.1, "highest_NQR_line_MHz": 6.01}, "Ge2": {"Vzz_1e21_V_per_m2": -12.3, "asymmetry": 0.09, "isotope": "73Ge", "quadrupole_coupling_size_MHz": 58.3, "highest_NQR_line_MHz": 9.72}, "O1": {"Vzz_1e21_V_per_m2": 5.11, "asymmetry": 0.49, "isotope": "17O", "quadrupole_coupling_size_MHz": 3.16, "highest_NQR_line_MHz": 0.91}, "O2": {"Vzz_1e21_V_per_m2": -3.95, "asymmetry": 0.46, "isotope": "17O", "quadrupole_coupling_size_MHz": 2.44, "highest_NQR_line_MHz": 0.706}}}, "ground_state": {"method": "r²SCAN", "program": "dft", "energy_above_hull_meV_per_atom": 292, "magnetic_order": "antiferromagnetic"}, "notes_on_the_results": {"notes": ["By Löwdin's projections, Mn1's d orbitals hold 5.35 electrons, and dxy + dx²−y² − (dxz + dyz)/2 − dz² is 0.00, with z along the axis of Vzz; Mn2's d orbitals hold 5.31 electrons, and dxy + dx²−y² − (dxz + dyz)/2 − dz² is +0.01, with z along the axis of Vzz. These counts move charge from anions to cations, so they compare only between sites with like neighbours, and to about 0.03 electron. A positive imbalance makes Vzz more positive, but uneven p orbitals, which aren't counted, often outweigh it.", "At Ge1, Ge2, O1 and O2, a coarser mesh of k-points may change the gradient by up to a quarter, or by 0.04 × 10²¹ V/m² where it is small.", "Where the asymmetry is near 1, Vzz's sign and axis say little.", "The remaining notes are on the crystal's structure and ground state.", "Another structure of this formula, one from Alexandria in space group Imm2, lies 12 meV per atom below the crystal.", "In its magnetic order, a distortion strains the crystal by up to 0.3% and shifts atoms by up to 0.03 Å, which is averaged out in the structure that is given."]}, "run_times": {"this_property": ["r²SCAN single point with electric field gradients, 2 runs (12 atoms, spin-polarised): 3.3 min (560 k-points) and 7.3 min (1,080 k-points) on 16 vCPUs (Intel Xeon).", "r²SCAN single point (12 atoms, 560 k-points, spin-polarised): 3.5 min on 16 vCPUs (Intel Xeon).", "Together these used 3.8 vCPU-hours."]}}